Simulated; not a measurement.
{"formula": "ErPdBi", "space_group": "F-43m", "property": "the elastic constants, and the bulk, shear and Young's moduli, in a hybrid", "method": {"name": "small strains in a hybrid, starting from the crystal as relaxed in B3LYP", "program": "dft", "run_in": "B3LYP", "as_run": ["The DFT code strained the relaxed crystal in B3LYP. Its stresses are corrected for a coarse k-mesh by runs of r²SCAN. r²SCAN has next to no gap there, so a second coarse mesh checks that correction. With unscreened exchange a metal's shear constants may be further off."], "in_general": "The crystal is strained slightly along each independent direction, in the hybrid that relaxed it and its own magnetic order. Each cell's atoms are relaxed on a coarse k-mesh, and r²SCAN's change of stress on a fine one corrects for that, except in a magnetic or correlated insulator, or where a strain nearly closes r²SCAN's gap. The moduli are Hill's means at 0 K. The DFT code relaxes the crystal and each strained cell's atoms, and gives the stresses. Our own scripts combine them and fit the constants.", "caveats": ["Those differ slightly, which adds to the error of any difference between the runs, and can by itself fail a check.", "Our PAW files hold the 4f electrons of Er in the core, as those of a trivalent ion, so its 4f moments and levels are left out unless a method treats that shell by name."]}, "caution": "Some of these results are doubtful; see the notes after them.", "structure": {"cell": {"a": 6.735}, "sites": [["Er", "4a", 0, 0, 0], ["Pd", "4c", 0.25, 0.25, 0.25], ["Bi", "4b", 0.5, 0.5, 0.5]], "relaxed_in": "B3LYP", "starting_structure": "a calculated one from the Materials Project"}, "values": {"bulk_modulus_in_GPa": 79, "shear_modulus_in_GPa": 37, "Young's_modulus_in_GPa": 96}, "notes_on_the_results": {"notes": ["The DFT code strained the relaxed crystal in B3LYP. Its stresses are corrected for a coarse k-mesh by runs of r²SCAN. r²SCAN has next to no gap there, so a second coarse mesh checks that correction. With unscreened exchange a metal's shear constants may be further off.", "Elastic constants in GPa (atoms relaxed under strains of about 2%): C₁₁ = 121, C₁₂ = 58.5, C₄₄ = 41.3.", "A polycrystal, by Hill's mean: bulk modulus 79.2 GPa, shear modulus 36.9 GPa, Young's modulus 95.8 GPa, Poisson's ratio 0.30.", "With 512 k-points on the coarse mesh in place of 343, the bulk and shear moduli are 79.1 and 36.9 GPa, and single strains' stiffnesses move by up to 1%.", "Held at B3LYP's lattice and not its own, and with its atoms relaxed, r²SCAN gives a bulk modulus of 72.8 GPa and a shear modulus of 37.7 GPa."], "on_the_method": {"caveats": ["With 512 k-points on the coarse mesh in place of 343, the bulk and shear moduli are 79.1 and 36.9 GPa, and single strains' stiffnesses move by up to 1%."]}}, "run_times": {"this_calculation": ["r²SCAN relaxation in a fixed cell for the elastic constants (3 atoms, 16×16×16 k-mesh, 1 step): 14 s on 4 vCPUs (AMD EPYC).", "r²SCAN relaxation in a fixed cell for the elastic constants, 2 runs (3 atoms, 16×16×16 k-mesh, 4 steps): 46 to 76 s each on 16 vCPUs.", "B3LYP relaxation in a fixed cell for the elastic constants, 2 runs (3 atoms, 7×7×7 k-mesh): 94 s (3 steps) and 2.8 min (4 steps) on 16 vCPUs.", "r²SCAN single point for the elastic constants, 4 runs (3 atoms): from 7 s (7×7×7 k-mesh) to 9 s (8×8×8 k-mesh) on 4 vCPUs (AMD EPYC), summing to 31 s.", "r²SCAN single point for the elastic constants, 2 runs (3 atoms, 16×16×16 k-mesh): 41 to 45 s each on 4 vCPUs (AMD EPYC).", "B3LYP single point for the elastic constants, 2 runs (3 atoms, 8×8×8 k-mesh): 83 to 96 s each on 16 vCPUs.", "Together these used 2.6 vCPU-hours."]}}